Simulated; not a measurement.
{"series": "β-hydride elimination, as the reaction changes (crystal: GaAs; face: (111)A-2×2; cover of the other sites: none; site: two bonded surface atoms; other atom's group: nothing)", "what_changes": "the reaction", "about": "These values are gathered from the members' own records, and the series may have further members that aren't given here. A pair of members is compared in the methods that have both. The methods disagree on it if two put it in opposite orders, each by more than any stated margin, and it's otherwise too close to tell if one is within that margin. Signs are counted likewise. A percentage is null where the mean size is within the margin. Agreement between methods doesn't show that they're right.", "quantities": [{"quantity": "the barrier from the lowest earlier minimum on the surface to the saddle, in eV", "methods_and_checks": ["Plane-wave PAW DFT on slabs in the DFT code, with no zero-point terms. A learned potential proposed the structures, r²SCAN+rVV10 converged them, and any other method is a single point on those. Too few measurements were found to check this sort of step. Against 2 barriers to ethylene's leaving from ethyl groups on Si(001), with and without Ge, with zero-point terms added and the lowest of our mechanisms for each, r²SCAN+rVV10 was off by 0.06 eV on average (3% of their mean size), and too high in 1. On the same structures the error was 0.17 eV (9%) in HSE06-D3(BJ), 0.16 eV (8%) in rev-vdW-DF2, 0.59 eV (31%) in RPBE. Both references rest on desorption peaks with an assumed prefactor, and are uncertain by about 15%. RPBE has no dispersion term, so can put a state that dispersion binds, as it does a large adsorbed molecule, far too high. The methods' agreement is therefore also counted without it."], "members": [{"member": "C(CH₃)₃* → H* + CH₂C(CH₃)₂(g), at two bonded surface atoms (Ga–C(CH₃)₃ and bare As)", "r²SCAN+rVV10": 1.93, "HSE06-D3(BJ)": 1.83, "rev-vdW-DF2": 2.1, "RPBE": 2.17}, {"member": "C₂H₅* → H* + C₂H₄(g), at two bonded surface atoms (Ga–C₂H₅ and bare As)", "r²SCAN+rVV10": 1.74, "HSE06-D3(BJ)": 1.88, "rev-vdW-DF2": 1.64, "RPBE": 1.74}], "agreement": {"margin": 0.03, "all methods but RPBE": {"on_each_member's_sign": {"agree": 2, "disagree": 0}, "on_each_pair's_order": {"agree": 0, "disagree": 1}}, "all methods": {"on_each_member's_sign": {"agree": 2, "disagree": 0}, "on_each_pair's_order": {"agree": 0, "disagree": 1}}, "HSE06-D3(BJ) against r²SCAN+rVV10": {"on_each_member's_sign": {"agree": 2, "disagree": 0}, "on_each_pair's_order": {"agree": 0, "disagree": 1}, "mean_difference": 0.02, "mean_absolute_difference_as_percent_of_the_mean_size": 6.5, "mean_absolute_difference_in_changes_between_members_as_percent_of_their_mean_size": 126.3}, "rev-vdW-DF2 against r²SCAN+rVV10": {"on_each_member's_sign": {"agree": 2, "disagree": 0}, "on_each_pair's_order": {"agree": 1, "disagree": 0}, "mean_difference": 0.035, "mean_absolute_difference_as_percent_of_the_mean_size": 7.4, "mean_absolute_difference_in_changes_between_members_as_percent_of_their_mean_size": 142.1}, "RPBE against r²SCAN+rVV10": {"on_each_member's_sign": {"agree": 2, "disagree": 0}, "on_each_pair's_order": {"agree": 1, "disagree": 0}, "mean_difference": 0.12, "mean_absolute_difference_as_percent_of_the_mean_size": 6.5, "mean_absolute_difference_in_changes_between_members_as_percent_of_their_mean_size": 126.3}}}, {"quantity": "the largest rise on the whole way from the reactants to the products, any desorption included, in eV", "methods_and_checks": ["Plane-wave PAW DFT on slabs in the DFT code, with no zero-point terms. A learned potential proposed the structures, r²SCAN+rVV10 converged them, and any other method is a single point on those. Too few measurements were found to check this sort of step. Against 2 barriers to ethylene's leaving from ethyl groups on Si(001), with and without Ge, with zero-point terms added and the lowest of our mechanisms for each, r²SCAN+rVV10 was off by 0.06 eV on average (3% of their mean size), and too high in 1. On the same structures the error was 0.17 eV (9%) in HSE06-D3(BJ), 0.16 eV (8%) in rev-vdW-DF2, 0.59 eV (31%) in RPBE. Both references rest on desorption peaks with an assumed prefactor, and are uncertain by about 15%. RPBE has no dispersion term, so can put a state that dispersion binds, as it does a large adsorbed molecule, far too high. The methods' agreement is therefore also counted without it."], "members": [{"member": "C(CH₃)₃* → H* + CH₂C(CH₃)₂(g), at two bonded surface atoms (Ga–C(CH₃)₃ and bare As)", "r²SCAN+rVV10": 1.93, "HSE06-D3(BJ)": 1.83, "rev-vdW-DF2": 2.1, "RPBE": 2.17}, {"member": "C₂H₅* → H* + C₂H₄(g), at two bonded surface atoms (Ga–C₂H₅ and bare As)", "r²SCAN+rVV10": 1.74, "HSE06-D3(BJ)": 1.88, "rev-vdW-DF2": 1.64, "RPBE": 1.74}], "agreement": {"margin": 0.03, "all methods but RPBE": {"on_each_member's_sign": {"agree": 2, "disagree": 0}, "on_each_pair's_order": {"agree": 0, "disagree": 1}}, "all methods": {"on_each_member's_sign": {"agree": 2, "disagree": 0}, "on_each_pair's_order": {"agree": 0, "disagree": 1}}, "HSE06-D3(BJ) against r²SCAN+rVV10": {"on_each_member's_sign": {"agree": 2, "disagree": 0}, "on_each_pair's_order": {"agree": 0, "disagree": 1}, "mean_difference": 0.02, "mean_absolute_difference_as_percent_of_the_mean_size": 6.5, "mean_absolute_difference_in_changes_between_members_as_percent_of_their_mean_size": 126.3}, "rev-vdW-DF2 against r²SCAN+rVV10": {"on_each_member's_sign": {"agree": 2, "disagree": 0}, "on_each_pair's_order": {"agree": 1, "disagree": 0}, "mean_difference": 0.035, "mean_absolute_difference_as_percent_of_the_mean_size": 7.4, "mean_absolute_difference_in_changes_between_members_as_percent_of_their_mean_size": 142.1}, "RPBE against r²SCAN+rVV10": {"on_each_member's_sign": {"agree": 2, "disagree": 0}, "on_each_pair's_order": {"agree": 1, "disagree": 0}, "mean_difference": 0.12, "mean_absolute_difference_as_percent_of_the_mean_size": 6.5, "mean_absolute_difference_in_changes_between_members_as_percent_of_their_mean_size": 126.3}}}, {"quantity": "the reaction energy, in eV", "methods_and_checks": ["Plane-wave PAW DFT on slabs in the DFT code, with no zero-point terms. A learned potential proposed the structures, r²SCAN+rVV10 converged them, and any other method is a single point on those. Too few measurements were found to check this sort of step. Against 2 barriers to ethylene's leaving from ethyl groups on Si(001), with and without Ge, with zero-point terms added and the lowest of our mechanisms for each, r²SCAN+rVV10 was off by 0.06 eV on average (3% of their mean size), and too high in 1. On the same structures the error was 0.17 eV (9%) in HSE06-D3(BJ), 0.16 eV (8%) in rev-vdW-DF2, 0.59 eV (31%) in RPBE. Both references rest on desorption peaks with an assumed prefactor, and are uncertain by about 15%. RPBE has no dispersion term, so can put a state that dispersion binds, as it does a large adsorbed molecule, far too high. The methods' agreement is therefore also counted without it."], "members": [{"member": "C(CH₃)₃* → H* + CH₂C(CH₃)₂(g), at two bonded surface atoms (Ga–C(CH₃)₃ and bare As)", "r²SCAN+rVV10": 1.38, "HSE06-D3(BJ)": 1.49, "rev-vdW-DF2": 1.26, "RPBE": 0.54}, {"member": "C₂H₅* → H* + C₂H₄(g), at two bonded surface atoms (Ga–C₂H₅ and bare As)", "r²SCAN+rVV10": 1.52, "HSE06-D3(BJ)": 1.62, "rev-vdW-DF2": 1.38, "RPBE": 1.02}], "agreement": {"margin": 0.03, "all methods but RPBE": {"on_each_member's_sign": {"agree": 2, "disagree": 0}, "on_each_pair's_order": {"agree": 1, "disagree": 0}}, "all methods": {"on_each_member's_sign": {"agree": 2, "disagree": 0}, "on_each_pair's_order": {"agree": 1, "disagree": 0}}, "HSE06-D3(BJ) against r²SCAN+rVV10": {"on_each_member's_sign": {"agree": 2, "disagree": 0}, "on_each_pair's_order": {"agree": 1, "disagree": 0}, "mean_difference": 0.105, "mean_absolute_difference_as_percent_of_the_mean_size": 7.2, "mean_absolute_difference_in_changes_between_members_as_percent_of_their_mean_size": 7.1}, "rev-vdW-DF2 against r²SCAN+rVV10": {"on_each_member's_sign": {"agree": 2, "disagree": 0}, "on_each_pair's_order": {"agree": 1, "disagree": 0}, "mean_difference": -0.13, "mean_absolute_difference_as_percent_of_the_mean_size": 9.0, "mean_absolute_difference_in_changes_between_members_as_percent_of_their_mean_size": 14.3}, "RPBE against r²SCAN+rVV10": {"on_each_member's_sign": {"agree": 2, "disagree": 0}, "on_each_pair's_order": {"agree": 1, "disagree": 0}, "mean_difference": -0.67, "mean_absolute_difference_as_percent_of_the_mean_size": 46.2, "mean_absolute_difference_in_changes_between_members_as_percent_of_their_mean_size": 242.9}}}]}